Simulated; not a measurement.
{"formula": "AlTi4S8", "space_group": "F-43m", "property": "orbital make-up of the electronic states", "method": {"name": "r²SCAN, with Löwdin's projections of the states", "program": "our DFT code", "known_error": "In our tests on 61 crystals, our DFT code and VASP agreed within 0.05 eV on a centre and 1 point on a share nine times in ten, but another choice of orbitals often changes a share by 10 to 60% of itself, and typically moves a centre by 0.1 eV, or by 0.3 for an early metal's d and 0.7 for a metal's p."}, "notes": ["Our DFT code projects the states on free atoms' orbitals, made orthogonal by Löwdin's method, and our own script averages over energy, so counts and shares are approximate.", "A shell's centre is the mean energy of the middle 80% of its filled states, over all its element's atoms, and its marks are the means around their 10% and 90% points. Its count includes its share of the bonds, so a formally empty shell has one too.", "Energies are from the Fermi level, and states are counted down to −17 eV. A shell may have gaps between its marks, so its centre is a mean and needn't be a level. Weight in a distant band can pull a mark far out, and the centre too.", "Densities of states are of both spins, and are converged to about 5%, except beside narrow peaks and in dips. Those at the Fermi level are averaged over about 0.1 eV, so beside a steep edge they take in its tail.", "The rest of the states lies in shells that aren't named, such as most elements' outer s, or in no orbital, as between the atoms. Most metals' empty p shells aren't projected on, so their neighbours' counts and shares take in part of that weight.", "The remaining notes are on the crystal's structure and ground state.", "Without a U, r²SCAN can turn an insulating sulfide or selenide with moments into a metal, as r²SCAN did GaV₄S₈ in our tests, though most such metals had no gap in HSE06 either.", "r²SCAN can give a metal moments that are too large, or that the real one lacks, and can choose the wrong order."], "structure": {"cell": {"a": 9.996}, "sites": [["Al", "4a", 0, 0, 0], ["Ti", "16e", 0.3875, 0.3875, 0.3875], ["S", "16e", 0.1312, 0.1312, 0.1312], ["S", "16e", 0.6242, 0.6242, 0.6242]], "relaxed_in": "r²SCAN", "starting_structure": "a calculated one, made by putting other elements into a structure from the Materials Project or the Crystallography Open Database and relaxing it with the learned potential PET-OMat"}, "values": {"filled_shells": {"Al 3p": {"electrons_per_atom": 1.5, "centre_eV": null, "lower_mark_eV": null, "upper_mark_eV": -3.4}, "Ti 3d": {"electrons_per_atom": 2.7, "centre_eV": -3.14, "lower_mark_eV": null, "upper_mark_eV": -0.3}, "S 3p": {"electrons_per_atom": 4.7, "centre_eV": -3.8, "lower_mark_eV": -5.6, "upper_mark_eV": -2.2}}, "states_at_the_fermi_level_per_eV_per_atom": 0.19, "mean_states_per_eV_per_atom_in_ranges_from_the_fermi_level": {"−1.5 to 0 eV": 0.16, "−0.3 to 0 eV": 0.47, "0 to 0.3 eV": 0.57, "0 to 1.5 eV": 0.68}, "shares_at_the_fermi_level_percent": {"Ti 3d": 83, "S 3p": 12, "Al 3p": 1, "the rest": 4}, "states_at_the_fermi_level_per_eV_per_atom_of_its_element": {"Al 3p": 0.026, "Ti 3d": 0.5, "S 3p": 0.036}}, "ground_state": {"method": "r²SCAN", "program": "our DFT code", "energy_above_hull_meV_per_atom": 0, "magnetic_order": "antiferromagnetic"}, "notes_on_the_results": {"notes": ["Part of Al 3p lies far down, among the s bands, which pull its lower mark down to −14.0 eV, and can pull its centre too, which comes out at −8.27 eV, so neither is given as a value.", "Part of Ti 3d lies far down, among the s bands, which pull its lower mark down to −7.8 eV, so that isn't given as a value.", "Within 1.5 eV of the Fermi level the density of states, per eV and atom and averaged over about 0.1 eV, is highest (1.56) at +1.15 eV. It stays above half of that from +0.98 to +1.28 eV. Unaveraged, it is under 0.002, as in a gap or a very light band, from about −1.42 to −0.77 eV."]}, "run_times": {"this_property": ["Our DFT code, r²SCAN single point with density of states (26 atoms, 100 k-points, 700-point k-mesh for the density of states, spin-polarised): 3.3 min on 16 vCPUs (AMD EPYC)."]}}